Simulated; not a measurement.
{"formula": "Ca2Ni6P5", "space_group": "I4/mmm", "property": "phonon-limited electrical resistivity", "method": {"name": "Harmonic phonons and their coupling to the electrons by linear response in r²SCAN, without spin–orbit coupling, and then the Boltzmann equation, whose result our own script scales to the converged plasma energy", "program": "dft", "known_error": "In our tests it gave 0.35 to 1.6 times the measured resistivities of 37 compounds, and typically 0.85 times."}, "notes": ["The mesh of phonons stands for a supercell 12 Å wide. The electrons' smearing of 0.4 eV, with which the phonons were calculated, can hide a weak charge-density wave. For the sums over the Fermi surface, the phonons and their coupling were interpolated onto a much denser mesh.", "The resistivity that is given without an axis is the inverse of the conductivity's mean over directions, the mean free path is a mean too, and the plasma energy a root mean square.", "Spin fluctuations are left out, and if they are strong here they would add to the resistivity.", "In our tests on 20 superconductors, λ in r²SCAN was typically 1.5 times the value inferred from experiment."], "caution": "Some of these results are doubtful; see the notes after them.", "structure": {"cell": {"a": 3.846, "c": 23.719}, "sites": [["Ca", "4e", 0, 0, 0.1519], ["Ni", "4d", 0, 0.5, 0.25], ["Ni", "8g", 0, 0.5, 0.0533], ["P", "2a", 0, 0, 0], ["P", "4e", 0, 0, 0.3002], ["P", "4e", 0, 0, 0.3978]], "relaxed_in": "r²SCAN", "starting_structure": "a calculated one, made by putting other elements into a structure from the Materials Project or the Crystallography Open Database and relaxing it with the learned potential PET-OMat"}, "values": {"resistivity_300K_microohm_cm": 25, "resistivity_by_axis_300K_microohm_cm": {"a": 22, "c": 33}, "resistivity_rise_300K_percent_per_K": 0.38, "resistivity_77K_microohm_cm": 3.3, "resistivity_of_8nm_wire_along_best_of_three_axes_300K_microohm_cm": 32, "current_weighted_mean_free_path_300K_nm": 5.6, "drude_lifetime_300K_fs": 12, "electronic_thermal_conductivity_by_wiedemann_franz_300K_W_per_m_K": 30, "plasma_energy_eV": 4.1, "plasma_energy_by_axis_eV": {"a": 4.5, "c": 3.3}, "root_mean_square_fermi_speed_1e6_m_per_s": 0.4, "states_of_both_spins_at_fermi_level_per_eV_per_atom": 0.54, "electron_phonon_coupling_lambda": 0.35, "transport_electron_phonon_coupling": 0.4, "phonon_energy_below_which_half_of_the_transport_coupling_lies_meV": 18, "phonon_energy_below_which_half_of_the_resistivity_at_77K_lies_meV": 16}, "ground_state": {"method": "r²SCAN", "program": "dft", "energy_above_hull_meV_per_atom": 16, "magnetic_order": "none"}, "notes_on_the_results": {"notes": ["In μΩ cm, the resistivity is 1207 times the transport coupling, λ_tr, over the square of the plasma energy in eV, times 0.93 for how fully 300 K excites the phonons, and times 0.93 for the rest: the current favours the states that scatter least, and the bands change within kT of the Fermi level. The rise with temperature and the value at 77 K are by Ziman's formula, which at 77 K lay 10 to 80% above the full Boltzmann equation in our tests.", "The wire is a square one along a, the best of three directions at right angles, whose walls scatter every electron diffusely. Wires in other directions may differ: in our two tests on cubic metals, they gave up to 7% more in NiAl, and about twice as much in ReO₃.", "The mean free path isn't scaled to the converged plasma energy, and its convergence with the mesh for the Fermi surface wasn't checked. With an eighth of the points on the mesh for the Fermi surface, the resistivity comes out within 1%, and the wire's differs by under 1%. The full mesh's density of states is within 3% of the converged one. The phonons' own mesh wasn't refined. The phonons were calculated directly at none of the wavevectors that would double the primitive cell, so an instability there could be missed."]}, "run_times": {"this_property": ["r²SCAN single point, 2 runs (13 atoms): 8 s (49 k-points) and 30 s (675 k-points) on 4 vCPUs (Intel Xeon).", "r²SCAN relaxation (13 atoms, 200 k-points, 3 steps): 4 s on 16 vCPUs (AMD EPYC).", "r²SCAN DFPT electron–phonon coupling with its ground state, Boltzmann resistivity and Eliashberg equations (13 atoms, 243 k-points, 9-point q-mesh, 4,608-point fine k- and q-mesh): 51 min on 60 vCPUs (Intel Xeon).", "Together these used 51 vCPU-hours."]}}